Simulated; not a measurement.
{"formula": "BaMoO4", "space_group": "I4_1/a", "property": "the optical frequencies, with the atoms that move in each", "method": {"name": "lattice dynamics at Γ, starting from the crystal as relaxed in vdW-DF-cx", "program": "VASP 6.6.1", "run_in": "vdW-DF-cx", "as_run": ["VASP calculated the vibrations at Γ from displacements in vdW-DF-cx, for the relaxed crystal."], "in_general": "The harmonic frequencies at the zone centre of the primitive cell are calculated in the ground state's own method and magnetic order, for a metal or an insulator. They leave out the longitudinal shift, anharmonicity and the rest of the zone, so they can't show that a crystal is stable. Against 15 or more crystals' measurements, r²SCAN's and HSE06's highest frequency was typically 2 or 3% off, more if soft. Our DFT code gives the force constants, or VASP the forces on displaced atoms, from which our own scripts take them. The scripts impose the crystal's symmetry and the acoustic sum rule, and find the modes."}, "notes": ["VASP calculated the vibrations at Γ from displacements in vdW-DF-cx, for the relaxed crystal."], "values": {"lowest_optical_vibration_at_Γ_in_cm⁻¹": 75, "highest_vibration_at_Γ_without_the_longitudinal_shift_in_cm⁻¹": 885}, "structure": {"origin_choice": 2, "cell": {"a": 5.585, "c": 12.694}, "sites": [["Ba", "4a", 0, 0.25, 0.125], ["Mo", "4b", 0, 0.25, 0.625], ["O", "16f", 0.1232, 0.0161, 0.7032]], "relaxed_in": "vdW-DF-cx", "starting_structure": "a measured one from the Crystallography Open Database"}, "notes_on_the_results": {"notes": ["Optical vibrations at Γ in cm⁻¹, each with the element that has the largest share of its kinetic energy: 75 (55% Mo), 77 (×2, 66% Ba), 96 (×2, 68% O), 111 (×2, 39% Mo), 127 (53% Ba), 133 (76% Ba), 144 (×2, 49% O), 150 (100% O), 195 (×2, 82% O), 200 (100% O), 270 (86% O), 308 (×2, 83% O), 315 (100% O), 317 (100% O), 337 (92% O), 350 (×2, 89% O), 364 (97% O), 368 (100% O), 788 (×2, 78% O), 790 (81% O), 801 (×2, 78% O), 827 (78% O), 884 (100% O), 885 (100% O). In a polar crystal these are the transverse frequencies.", "Each element's frequency in cm⁻¹, if one of its atoms moved in every primitive cell, all in step, with the other atoms held, as a root mean square over sites and directions: Ba 101, Mo 397 and O 490. The root mean square of all the frequencies at Γ, with the three acoustic ones as zero, is 433 cm⁻¹."]}, "run_times": {"this_calculation": ["VASP, vdW-DF-cx forces in one displaced cell for Γ phonons, 10 runs (12 atoms, 4×4×4 k-mesh): 1.9 to 3.3 min each on 16 vCPUs, summing to 29 min."]}}